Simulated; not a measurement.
{"formula": "BaGeO3", "space_group": "Pm-3m", "property": "plasma frequency and Fermi velocity", "method": {"name": "r²SCAN", "program": "The DFT code and BoltzTraP2 26.3.1", "known_error": "In our tests on 28 metals, its plasma frequencies missed the measured ones by 13% in the median and were mostly too high, most of all in the magnets Fe and FeSn, at 1.7 and 2.6 times the measured."}, "caution": "Some of these results are doubtful; see the notes after them.", "structure": {"cell": {"a": 3.917}, "sites": [["Ba", "1a", 0, 0, 0], ["Ge", "1b", 0.5, 0.5, 0.5], ["O", "3c", 0, 0.5, 0.5]], "relaxed_in": "r²SCAN", "starting_structure": "a guess, made by putting other elements into a known structure and scaling its cell"}, "values": {"plasma_frequency_eV": null, "rms_fermi_velocity_1e5_m_per_s": null, "resistivity_times_mean_free_path_1e-16_ohm_m2": null}, "ground_state": {"method": "r²SCAN", "program": "dft", "energy_above_hull_meV_per_atom": 196, "magnetic_order": "none"}, "notes_on_the_results": {"notes": ["BoltzTraP2 interpolated the bands from 1938 irreducible k-points. The sums over the Fermi surface are at 300 K, without spin–orbit coupling. The plasma frequency is Drude's, unscreened. All electrons are taken to have one mean free path λ, which isn't calculated. Correlations that make electrons heavier are left out. The figures below failed a check, so they are only a guide, and aren't given as values.", "The plasma frequency is 0.33 eV in all directions. The root-mean-square velocity is 3.21 × 10⁵ m/s. On their own k-mesh, these sums have 0.005 states per eV and atom at the Fermi level.", "The resistivity times λ is 2300 × 10⁻¹⁶ Ω m² in all directions. A product of over 999 isn't given as a value, since it is only rough, and the k-mesh's noise can make it far too low.", "With under 0.02 states per eV and atom at the Fermi level the sums are unsure, since the k-meshes may miss or misjudge such small pockets of carriers.", "The remaining notes are on the crystal's structure and ground state.", "The crystal's relaxation began in space group Pnma with 20 atoms in the primitive cell, and ended within 0.03 Å of the higher symmetry of space group Pm-3m.", "The crystal lies 196 meV per atom above another structure of this formula, one from OQMD in space group C2/c.", "Another structure of this formula, one from the Materials Project in space group P2_12_12_1, lies 181 meV per atom below the crystal.", "The ground state's bands, in r²SCAN, touch or overlap only slightly, and that functional can close a real gap."]}, "run_times": {"this_property": ["r²SCAN single point with band energies, 8 runs (5 atoms, 686 k-points): from 7 s (bands at 60 k-points) to 13 s (bands at 320 k-points) on 4 vCPUs (AMD EPYC), summing to 78 s.", "r²SCAN single point with band energies (5 atoms, 686 k-points, bands at 1,938 k-points): 10 s on 16 vCPUs (AMD EPYC).", "BoltzTraP2, band interpolation and Boltzmann transport, 5 runs (5 atoms, 4 bands): from 3 s (60 irreducible k-points) to 58 s (1,938 irreducible k-points) on 4 vCPUs (AMD EPYC), summing to 80 s.", "Together these used 13 vCPU-minutes."]}}